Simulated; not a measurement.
{"formula": "ErMoB4", "space_group": "Pbam", "property": "Bader charges", "method": {"name": "r²SCAN, with Bader's analysis of the density", "program": "our DFT code", "known_error": "In our tests on ten compounds of lanthanides with 4f in the core, our DFT code's charge on the lanthanide was 0.03 to 0.08 e higher than VASP's, and no other element's differed by more."}, "notes": ["Sites are numbered by element in the order of the structure's list, and are given only where an element's atoms differ by 0.05 e or more.", "A Bader charge is not an oxidation state: in a salt it's usually smaller, and in an alloy it also counts how the atoms share the space.", "Our own script averages the atoms' charges, and gives any maximum of the density on a bond between two like atoms of a non-metal or metalloid to those atoms.", "The remaining notes are on the crystal's structure and ground state.", "Er is calculated as trivalent, with its 4f electrons held in the core, so their moment and levels are left out. Its PAW file is pslibrary's, regenerated with an added f projector that was set by agreement with VASP.", "In an intermetallic compound, boride, carbide or silicide of a transition metal, the gap in r²SCAN can be too wide as well as too narrow."], "structure": {"cell": {"a": 5.993, "b": 11.574, "c": 3.6}, "sites": [["Er", "4g", 0.1277, 0.1494, 0], ["Mo", "4g", 0.1293, 0.4167, 0], ["B", "4h", 0.0235, 0.694, 0.5], ["B", "4h", 0.1144, 0.5478, 0.5], ["B", "4h", 0.1329, 0.9682, 0.5], ["B", "4h", 0.2127, 0.8137, 0.5]], "relaxed_in": "r²SCAN", "starting_structure": "a calculated one from the Materials Project"}, "values": {"mean_charges_e": {"Er": 1.7, "Mo": 0.74, "B": -0.61}, "charges_of_unlike_sites_e": {"B1": -0.59, "B2": -0.66, "B3": -0.57, "B4": -0.62}, "mean_basin_volumes_Å3": {"Er": 13.2, "Mo": 13.1, "B": 9.0}}, "ground_state": {"method": "r²SCAN", "program": "our DFT code", "energy_above_hull_meV_per_atom": 0, "magnetic_order_without_4f_moments": "none"}, "run_times": {"this_property": ["Our DFT code, r²SCAN single point with Bader charges (24 atoms, 160 k-points): 46 s on 4 vCPUs (AMD EPYC)."]}}